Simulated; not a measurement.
{"formula": "PrNi", "space_group": "Cmcm", "property": "relaxed structure and ground state", "method": {"name": "PBE", "program": "VASP 6.6.1", "in_general": "The crystal is relaxed with density functional theory in VASP, a plane-wave PAW code, using PBE, a GGA functional, with spin. DFT starts from a learned potential's guess (PET-MAD or PET-OMat) where that lies near the starting structure, and from the starting structure too where the guess goes far. A few collinear magnetic orders are tried wherever a moment survives, and the relaxation keeps the starting symmetry unless such an order lowers it. All this is at 0 K, for perfectly ordered crystals, without zero-point energy, spin–orbit coupling, a Hubbard U or long-range dispersion forces. VASP gives the energies, forces and stresses, and our own optimiser moves the atoms and the cell, with the stress corrected for the finite cutoff.", "caveats": ["Holding 4f in the core can leave false steps in formation energy against La and Lu, which keep it in the valence. We haven't measured them in PBE. A frozen 4f shell overstates the lanthanides' contraction. In our r²SCAN tests against measured cells, insulators' volumes were typically 2% too large with Pr or Nd and 1 to 2% too small with Dy to Tm, against 0.5% too large with Y, La or Lu.", "Our PAW files hold the 4f electrons of Pr in the core, as those of a trivalent ion, so its 4f moments and levels are left out unless a method treats that shell by name."]}, "notes": ["Pr is calculated as trivalent, with its 4f electrons held in the core, so their moment and levels are left out.", "Holding 4f in the core can leave false steps in formation energy against La and Lu, which keep it in the valence. We haven't measured them in PBE. A frozen 4f shell overstates the lanthanides' contraction. In our r²SCAN tests against measured cells, insulators' volumes were typically 2% too large with Pr or Nd and 1 to 2% too small with Dy to Tm, against 0.5% too large with Y, La or Lu."], "structure": {"cell": {"a": 3.88, "b": 10.713, "c": 4.337}, "sites": [["Pr", "4c", 0, 0.1375, 0.25], ["Ni", "4c", 0, 0.4304, 0.25]], "relaxed_in": "PBE", "starting_structure": "a measured one from the Crystallography Open Database", "before_relaxation": {"space_group": "Cmcm", "cell": {"a": 3.831, "b": 10.543, "c": 4.369}, "sites": [["Pr", "4c", 0, 0.1382, 0.25], ["Ni", "4c", 0, 0.4276, 0.25]]}}, "values": {"volume_Å3_per_atom": 22.54, "density_g_per_cm3": 7.35, "formation_energy_eV_per_atom": -0.297, "band_gap_eV": 0.0, "magnetic_order_without_4f_moments": "none"}, "measured": ["Measured at an unlisted temperature: a = 3.831 Å, b = 10.543 Å and c = 4.369 Å (Physical Review B 68, 134452, 2003; COD 1534001). The relaxed volume is 2.2% larger. In the measured cell, the relaxed fractional coordinates put every atom within 0.03 Å of its measured place."], "notes_on_the_results": {"notes": ["Relaxed PrNi: space group Cmcm, 4 atoms in the primitive cell, 22.54 Å³ per atom, 7.35 g/cm³", "Neighbours: Pr has 7 Ni (2 at 2.95, 4 at 3.00 and 1 at 3.14 Å) and 8 Pr (2 at 3.66, 4 at 3.78 and 2 at 3.88 Å). Ni has 2 Ni at 2.63 Å (111° apart) and 7 Pr (2 at 2.95, 4 at 3.00 and 1 at 3.14 Å).", "Formation energy: −0.297 eV per atom, from double hcp Pr (space group P6_3/mmc) and ferromagnetic fcc Ni (space group Fm-3m).", "Magnetism: no moments. No lower state came from starting with parallel spins. Pr's 4f moment is left out, since its 4f electrons are held in the core.", "Band gap (PBE): none, so it is a metal. The density of states at the Fermi level, averaged over about 0.1 eV, is 0.83 per eV per atom."]}, "run_times": {"this_calculation": ["VASP, PBE single point, 3 runs (4 atoms, light settings): from 18 s (270 k-points) to 32 s (270 k-points, spin-polarised) on 16 vCPUs, summing to 80 s.", "The learned potential PET-OMat, finite-difference Hessian to precondition DFT's relaxation, 2 runs (4 atoms): 9 to 10 s each on 4 vCPUs (AMD EPYC).", "VASP, PBE relaxation, 2 runs (4 atoms): 2.1 min (216 k-points, 8 steps) and 4.3 min (1,200 k-points, 4 steps) on 16 vCPUs.", "VASP, PBE single point with band energies (4 atoms, 480 k-points, bands at 238 k-points): 1.9 min on 16 vCPUs (AMD EPYC).", "Together these used 2.6 vCPU-hours."]}}